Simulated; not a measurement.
{"formula": "AgGa7Al3", "space_group": "P3m1", "property": "relaxed structure and formation energy", "method": {"name": "r²SCAN", "program": "dft", "known_error": "On alloys and other crystals with few anions or none in our tests, it missed measured formation enthalpies by 0.05 eV per atom and volumes by 1.5% on average. Its competing phases and elements may have used any of our builds. Put on one zero, their energies agreed within 0.13 meV per atom in nine of ten, but about one magnetic run in fifty ended in another state."}, "notes": ["A learned potential took the relaxation's first steps, and DFT finished it. No distortion of lower symmetry was looked for, except any that an order of spins or orbitals brings, so the crystal may be unstable against one.", "The hull is built from a list of measured and predicted phases of these elements, in the same method. Most of those were relaxed by a learned potential and then loosely by DFT, which in a few left the potential's cell as it was.", "In our tests the cohesive energies of 22 transition metals missed by 0.4 eV per atom on average, and a compound carries its elements' errors in proportion.", "The states at the Fermi level are averaged over about 0.1 eV.", "A label such as Ga1 counts that element's sites, in the structure's order.", "The formation energy is relative to fcc Ag, α-Ga and fcc Al.", "Our list of phases has no other structure of this formula, so none was compared."], "structure": {"cell": {"a": 6.134, "c": 6.052}, "sites": [["Ag", "1a", 0, 0, 0], ["Ga", "1b", "1/3", "2/3", 0.3053], ["Ga", "3d", 0.5187, 0.4813, 0.9797], ["Ga", "3d", 0.822, 0.178, 0.3459], ["Al", "3d", 0.1702, 0.8298, 0.6626]], "relaxed_in": "r²SCAN", "before_relaxation": {"source": "a calculated one from the Alexandria database", "space_group": "P3m1", "cell": {"a": 6.009, "c": 6.514}, "sites": [["Ag", "1a", 0, 0, 0], ["Ga", "1b", "1/3", "2/3", 0.2991], ["Ga", "3d", 0.5127, 0.4873, 0.9708], ["Ga", "3d", 0.8231, 0.1769, 0.3422], ["Al", "3d", 0.169, 0.831, 0.6576]]}}, "values": {"formation_energy_eV_per_atom": 0.107, "energy_above_hull_meV_per_atom": 115, "cohesive_energy_eV_per_atom": 2.94, "band_gap_eV": 0.0, "states_at_fermi_level_per_eV_per_atom": 0.33, "unenhanced_sommerfeld_coefficient_mJ_per_K2_per_mol_of_atoms": 0.77, "density_g_per_cm3": 5.7, "volume_Å3_per_atom": 17.93, "magnetic_order": "none", "dimensions_of_bonding": 3, "is_polar": true, "nearest_neighbours_Å": {"Ga–Al": 2.66, "Ag–Al": 2.73}, "neighbours": {"Ag": "3 Al at 2.73 Å and 9 Ga (3 at 2.82 and 6 at 3.08 Å) [distorted cuboctahedron]", "Ga1": "3 Al at 2.77 Å and 9 Ga (3 at 2.79 and 6 at 3.08 Å) [distorted cuboctahedron]", "Ga2": "2 Al at 2.67 Å, 5 Ga (2 at 2.72, 2 at 2.74 and 1 at 2.79 Å) and 2 Ag at 3.08 Å", "Ga3": "2 Al at 2.66 Å, 8 Ga at 2.74 to 3.27 Å and 1 Ag at 2.82 Å", "Al": "5 Ga (2 at 2.66, 2 at 2.67 and 1 at 2.77 Å), 1 Ag at 2.73 Å and 4 Al (2 at 3.00 and 2 at 3.13 Å)"}, "lowest_mixture_of_other_formulas": [{"formula": "Ga", "share_of_atoms": 0.636}, {"formula": "AgAl", "space_group": "Pmmn", "share_of_atoms": 0.182, "formation_energy_eV_per_atom": -0.043, "structure_is_from": "Alexandria"}, {"formula": "Al", "share_of_atoms": 0.182}], "energy_above_that_mixture_meV_per_atom": 115}, "notes_on_the_results": {"notes": ["No moments survive from a start with parallel spins."]}, "run_times": {"relaxation_and_ground_state": ["The learned potential PET-MAD, first guess at the structure, which DFT may not use (11 atoms): 10 s on 4 vCPUs (AMD EPYC).", "r²SCAN single point, 4 runs (11 atoms): from 8 s (180 k-points, light settings) to 28 s (486 k-points) on 4 vCPUs, summing to 63 s.", "r²SCAN relaxation, 2 runs (11 atoms): 11 s (180 k-points, 8 steps) and 13 s (486 k-points, 4 steps) on 16 vCPUs (AMD EPYC).", "r²SCAN single point with band energies (11 atoms, 336 k-points, bands at 131 k-points): 12 s on 16 vCPUs (AMD EPYC).", "Together these used 14 vCPU-minutes."]}}